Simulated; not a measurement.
{"formula": "NbF5", "space_group": "C2/m", "property": "relaxed structure and ground state", "method": {"name": "MS2", "program": "VASP 6.6.1", "in_general": "The crystal is relaxed with density functional theory in VASP, a plane-wave PAW code, using MS2, a meta-GGA functional, with spin. DFT starts from a learned potential's guess (PET-MAD or PET-OMat) where that lies near the starting structure, and from the starting structure too where the guess goes far. A few collinear magnetic orders are tried wherever a moment survives, and the relaxation keeps the starting symmetry unless such an order lowers it. All this is at 0 K, for perfectly ordered crystals, without zero-point energy, spin–orbit coupling, a Hubbard U or long-range dispersion forces. VASP gives the energies, forces and stresses, and our own optimiser moves the atoms and the cell, with the stress corrected for the finite cutoff. In our tests, runs on one structure settled in states up to 0.17 eV per atom apart, and volumes were up to 8% too small."}, "structure": {"cell": {"a": 9.857, "b": 14.694, "c": 5.277, "beta": 95.72}, "sites": [["Nb", "4g", 0, 0.2001, 0], ["Nb", "4i", 0.256, 0, 0.757], ["F", "4i", 0.1333, 0, 0.4685], ["F", "4i", 0.3238, 0, 0.1], ["F", "8j", 0.1017, 0.1795, 0.3106], ["F", "8j", 0.1175, 0.2824, 0.8784], ["F", "8j", 0.1202, 0.0949, 0.8822], ["F", "8j", 0.1368, 0.4061, 0.3353]], "relaxed_in": "MS2", "starting_structure": "a calculated one from the Materials Project", "before_relaxation": {"space_group": "C2/m", "cell": {"a": 9.51, "b": 14.378, "c": 4.941, "beta": 98.57}, "sites": [["Nb", "4g", 0, 0.2051, 0], ["Nb", "4i", 0.2626, 0, 0.7419], ["F", "4i", 0.1276, 0, 0.4227], ["F", "4i", 0.3468, 0, 0.1153], ["F", "8j", 0.1129, 0.1861, 0.3434], ["F", "8j", 0.122, 0.2904, 0.873], ["F", "8j", 0.1235, 0.0963, 0.8799], ["F", "8j", 0.1273, 0.4021, 0.3538]]}}, "values": {"volume_Å3_per_atom": 15.84, "density_g_per_cm3": 3.28, "formation_energy_eV_per_atom": -3.042, "band_gap_eV": 5.3, "least_direct_gap_eV": 5.32, "magnetic_order": "none"}, "notes_on_the_results": {"notes": ["Relaxed NbF₅: space group C2/m, 24 atoms in the primitive cell, 15.84 Å³ per atom, 3.28 g/cm³", "Neighbours: Nb1 and Nb2 have 6 F at 1.83 to 2.08 Å [NbF₆ octahedron, uneven bonds, angles 83 to 98°]. F1, F2, F3, F4 and F6 have 1 Nb at 1.83 to 1.87 Å. F5 has 2 Nb at 2.08 Å (174° apart).", "The strongest bonds, judged by their lengths, form separate Nb₄F₂₀ groups, and the shortest contact between those is F–F at 2.68 Å.", "Formation energy: −3.042 eV per atom, from bcc Nb (space group Im-3m) and F₂ molecules.", "Magnetism: no moments survive from a start with parallel spins.", "Band gap (MS2): 5.30 eV, indirect, from the zone-boundary point k = (0, 1, 0.5) to the zone-boundary point k = (0, 1, 0). The least direct gap is 5.32 eV, at a point near k = (0.67, 0, −0.44). Here k is in the reciprocal axes of the conventional cell."]}, "run_times": {"this_calculation": ["VASP, MS2 single point (24 atoms, 16 k-points, spin-polarised, light settings): 10 min on 4 vCPUs (AMD EPYC).", "The learned potential PET-OMat, finite-difference Hessian to precondition DFT's relaxation, 3 runs (24 atoms): 13 to 15 s each on 4 vCPUs (AMD EPYC), summing to 42 s.", "VASP, MS2 relaxation, 3 runs (24 atoms): from 5.3 min (12 k-points, 3 steps) to 16 min (16 k-points, 10 steps) on 16 vCPUs, summing to 35 min.", "VASP, MS2 single point with band energies (24 atoms, 30 k-points, bands at 100 k-points): 16 min on 16 vCPUs (AMD EPYC).", "Together these used 14 vCPU-hours."]}}